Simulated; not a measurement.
{"material": "amorphous SiO₂/largely crystalline HfO₂ with an oxide layer of 75% Sr and 25% Ti", "family": "dipole layers between amorphous silica and largely crystalline hafnia", "design": {"dopant": "Ti", "codopant": "Sr", "share": 75}, "added_cations_1e14_per_cm2": {"Sr": 5.44, "Ti": 1.81}, "method": "Learned potentials made this structure. NEP89 quenched the two films, and PET-MAD relaxed them, and then, with every mass set to 25 u, melted the middle of the stack at 5000 K, held it at 3200 K for 4.5 ps, cooled it to 1400 K in 9 ps and then to 100 K, and relaxed it. r²SCAN at 500 eV (PAW, Γ point, dipole correction) then relaxed it for up to 12 steps, towards 0.12 eV/Å. Atoms tagged 0 stayed where the potentials put them, and those tagged 2 moved as one body. The undoped stacks' and crystalline oxides' values were calculated beforehand in the DFT code, with the same PAW files. A threshold shift is the vacuum step of a blank, which is the same stack with a layer of HfO₂, less this stack's.", "check_against_measurements": "This method missed its check: for six elements, differences between mean shifts were 0.32 V off, where 0.25 was allowed and predicting no change gives 0.44. That supports a large change's direction, and not its size. The other quantities are unchecked. Measured with Sr alone, in other stacks: the most negative of five caps of unknown dose (Kirsch et al., Applied Physics Letters, 2008), whose shifts were 0.25 to 0.6 V in size (Sivasubramani et al., VLSI Symposium 2007). Measured with Ti alone, in other stacks: about +0.25 V for 1 nm of its oxide (Maeng et al., Applied Physics Letters 96, 082905, 2010).", "limits": "There is no silicon channel, gate metal or fixed charge, and the layer was put at the interface by hand. The potentials have no explicit long-range electrostatics. PET-MAD's energies favour large dipoles more than r²SCAN's do, so it probably exaggerates differences between layers. The slab's free faces can set its gap. The melt's height is fixed by an assumed volume for each oxide, which the added thickness mostly repeats.", "note": "This is one small glass. Its step scatters from glass to glass by 0.6 to 1.2 V, depending on the layer, so only the mean of many is a prediction. A state's shares are as the DFT code divides it among the atoms, and another division would give other shares.", "zero_of_the_shifts": "The blank only adds HfO₂ to HfO₂, which should shift nothing, yet its vacuum step lies 0.26 ± 0.05 V from that of the stack with no layer, for an unknown cause. So the zero of these shifts is unsure by about that much, and those from the blank were mostly more negative than the measured ones.", "threshold_shift_of_all_cells_V": {"mean": -0.927, "standard_error": 0.08, "cells": 128, "mean_from_the_stack_with_no_layer": -0.662}, "r2SCAN": {"vacuum_step_hafnia_less_silica_eV": -0.781, "slab_gap_eV": 3.122, "highest_filled_state_shares": {"Si": 0.02, "O": 0.95, "Hf": 0.0, "Sr": 0.03, "Ti": 0.0}, "lowest_empty_state_shares": {"Si": 0.0, "O": 0.19, "Hf": 0.03, "Sr": 0.0, "Ti": 0.78}, "threshold_shift_V": -1.194, "largest_force_left_eV_per_angstrom": 0.094, "dopants": {"Sr": {"effective_coordination_number": 5.11, "oxygen_bond_angstrom": 2.56, "share_of_its_oxygens_on_Si": 0.69, "share_of_its_oxygens_on_Hf": 0.45}, "Ti": {"effective_coordination_number": 4.29, "oxygen_bond_angstrom": 1.869, "share_of_its_oxygens_on_Si": 0.1, "share_of_its_oxygens_on_Hf": 0.8}}, "Si_O_Si_bridges": 43, "oxygens_on_one_Si": 11, "O_O_bonds": 0}, "structure_from_the_learned_potentials": {"cell_angstrom": [10.5, 10.5, 29.0], "elements": "Si Si O O O Si O Si Si O O Si O O Si O O O O O O Si O O Si Si Si Si O O O Si O O O O Si O Si O O O O O Si O O O Si O O Si O Si O O Si O O O Si O Si O O O O O Si O Si O O O O Hf O Hf O Hf O O Hf O Hf Hf O O Hf O O O Hf O Hf O Hf O O O Hf O Hf O Hf Hf O Hf O O O O O O O O O O O O Hf O O O O Hf Hf O O Hf O O O Hf Hf Hf O Hf O O Hf O O O O O Sr O Sr O O Sr O O Ti O O Sr Sr O Sr Ti", "tags": "011011000100011110110110101111011001110111111100100100111010000011000100212111112222122221121212211111221112212111212121221212121222212221112211111111111111111111", "positions_angstrom": [[5.265, 9.789, 6.174], [7.375, 5.873, 9.164], [10.328, 7.454, 14.518], [4.364, 3.748, 6.579], [6.139, 2.734, 10.842], [1.351, 7.314, 15.104], [2.082, 4.79, 7.229], [4.171, 7.804, 8.187], [0.012, 1.104, 6.901], [3.366, 9.392, 12.045], [4.382, 6.175, 7.907], [0.307, 8.926, 5.909], [2.952, 1.602, 7.384], [8.563, 4.262, 13.449], [10.302, 7.681, 10.984], [5.008, 2.149, 15.448], [5.808, 4.712, 15.27], [5.263, 8.869, 7.551], [10.091, 3.609, 11.175], [1.182, 8.381, 11.417], [6.665, 4.502, 8.699], [2.567, 7.92, 12.168], [1.821, 2.941, 9.144], [0.81, 10.486, 6.012], [0.436, 0.926, 13.445], [8.231, 9.89, 6.146], [9.454, 8.582, 13.739], [4.807, 6.582, 10.747], [2.337, 7.568, 13.763], [9.667, 1.903, 13.074], [0.596, 0.721, 8.399], [4.774, 3.564, 14.744], [0.727, 4.028, 13.404], [3.448, 6.298, 5.538], [4.139, 8.991, 5.248], [9.252, 8.038, 12.185], [2.823, 0.338, 11.472], [4.658, 4.821, 10.317], [2.056, 1.378, 8.717], [10.286, 9.963, 13.752], [9.468, 8.246, 9.71], [7.904, 8.602, 14.193], [6.316, 6.862, 9.827], [3.241, 4.117, 14.646], [9.905, 4.866, 10.201], [1.402, 0.759, 12.119], [1.498, 8.148, 5.118], [10.365, 4.466, 8.706], [9.802, 3.538, 12.791], [6.758, 9.815, 5.487], [2.825, 8.132, 7.329], [5.634, 3.634, 9.597], [8.307, 6.558, 7.998], [2.994, 7.885, 5.721], [4.124, 7.849, 9.78], [2.715, 0.43, 9.846], [5.444, 2.005, 12.125], [8.932, 0.849, 6.538], [0.259, 6.133, 10.77], [9.318, 9.075, 5.22], [3.603, 5.219, 6.799], [0.397, 2.699, 6.79], [4.455, 2.186, 7.185], [5.073, 0.924, 6.348], [5.186, 3.284, 13.125], [8.4, 5.382, 10.315], [5.297, 2.321, 8.584], [10.45, 8.149, 7.328], [1.056, 3.74, 7.899], [3.128, 6.536, 11.521], [9.045, 8.014, 8.157], [8.076, 9.159, 7.579], [2.183, 5.619, 23.822], [9.406, 1.736, 19.274], [9.178, 5.619, 23.819], [9.251, 8.43, 18.53], [5.802, 8.523, 16.37], [3.956, 5.941, 19.747], [7.976, 0.438, 15.748], [7.488, 0.751, 19.637], [9.172, 2.809, 23.878], [2.177, 0.368, 23.828], [0.43, 1.66, 23.456], [0.434, 0.407, 21.873], [9.114, 3.517, 18.175], [9.185, 9.498, 22.359], [9.183, 0.37, 23.83], [0.429, 3.133, 22.07], [3.931, 6.908, 23.454], [1.456, 5.79, 15.64], [9.23, 7.003, 20.06], [5.68, 8.058, 23.881], [7.475, 5.94, 19.74], [5.676, 0.368, 23.815], [2.123, 8.398, 18.365], [7.438, 0.401, 21.872], [2.181, 4.246, 22.351], [8.952, 8.34, 16.563], [2.199, 7.012, 19.905], [2.204, 9.71, 20.205], [2.422, 3.33, 18.582], [5.614, 9.776, 20.142], [9.176, 4.244, 22.352], [7.416, 5.655, 21.872], [0.442, 5.843, 19.762], [3.913, 0.546, 19.757], [0.547, 4.319, 18.392], [5.674, 4.248, 22.355], [2.183, 2.81, 23.879], [7.406, 7.477, 18.423], [2.181, 8.061, 23.88], [3.786, 9.822, 18.151], [0.394, 7.21, 18.214], [4.111, 2.021, 18.312], [7.435, 8.379, 22.069], [9.68, 3.659, 16.181], [5.676, 5.616, 23.833], [9.137, 9.824, 20.196], [3.918, 0.399, 21.867], [5.631, 7.011, 19.999], [5.681, 9.49, 22.351], [5.673, 2.809, 23.879], [0.486, 9.783, 18.24], [3.932, 8.375, 22.062], [7.34, 9.95, 18.162], [3.926, 1.659, 23.448], [1.115, 3.762, 15.396], [3.928, 3.123, 22.054], [2.263, 4.537, 20.267], [7.43, 6.908, 23.456], [0.434, 8.379, 22.059], [0.435, 5.656, 21.867], [7.423, 3.129, 22.06], [0.431, 0.494, 19.795], [0.433, 6.912, 23.45], [2.182, 9.496, 22.353], [3.935, 5.652, 21.87], [5.639, 8.494, 18.463], [9.127, 4.461, 20.151], [1.955, 2.676, 16.808], [7.426, 1.662, 23.45], [9.186, 8.058, 23.882], [5.792, 4.444, 20.157], [5.696, 1.784, 20.13], [1.28, 1.592, 14.625], [4.086, 4.511, 18.274], [7.454, 2.255, 14.533], [2.027, 8.298, 16.207], [8.151, 5.726, 15.455], [5.434, 7.031, 12.162], [7.744, 4.942, 17.961], [4.237, 6.534, 15.734], [3.94, 7.257, 18.087], [3.876, 1.546, 11.813], [5.603, 3.102, 18.822], [6.332, 0.82, 12.666], [7.211, 2.397, 18.254], [3.232, 0.727, 16.087], [6.705, 8.932, 11.98], [2.042, 1.731, 19.743], [2.831, 4.173, 12.124], [7.527, 9.334, 16.054]]}, "structure_after_r2SCAN": {"cell_angstrom": [10.5, 10.5, 29.0], "elements": "Si Si O O O Si O Si Si O O Si O O Si O O O O O O Si O O Si Si Si Si O O O Si O O O O Si O Si O O O O O Si O O O Si O O Si O Si O O Si O O O Si O Si O O O O O Si O Si O O O O Hf O Hf O Hf O O Hf O Hf Hf O O Hf O O O Hf O Hf O Hf O O O Hf O Hf O Hf Hf O Hf O O O O O O O O O O O O Hf O O O O Hf Hf O O Hf O O O Hf Hf Hf O Hf O O Hf O O O O O Sr O Sr O O Sr O O Ti O O Sr Sr O Sr Ti", "tags": "011011000100011110110110101111011001110111111100100100111010000011000100212111112222122221121212211111221112212111212121221212121222212221112211111111111111111111", "positions_angstrom": [[5.265, 9.789, 6.174], [7.412, 5.846, 9.18], [10.572, 7.339, 14.472], [4.364, 3.748, 6.579], [6.28, 2.681, 10.797], [1.594, 7.164, 15.06], [2.082, 4.79, 7.229], [4.171, 7.804, 8.187], [0.012, 1.104, 6.901], [3.483, 9.339, 11.988], [4.382, 6.175, 7.907], [0.307, 8.926, 5.909], [2.952, 1.602, 7.384], [8.789, 4.16, 13.541], [10.399, 7.659, 10.944], [5.269, 2.026, 15.425], [6.068, 4.594, 15.257], [5.263, 8.869, 7.551], [10.177, 3.588, 11.206], [1.301, 8.344, 11.339], [6.665, 4.502, 8.699], [2.682, 7.869, 12.099], [1.823, 2.938, 9.138], [0.81, 10.486, 6.012], [0.645, 0.833, 13.447], [8.231, 9.89, 6.146], [9.68, 8.484, 13.746], [4.855, 6.552, 10.752], [2.52, 7.501, 13.695], [9.872, 1.804, 13.087], [0.596, 0.721, 8.399], [5.035, 3.45, 14.739], [0.961, 3.87, 13.41], [3.448, 6.298, 5.538], [4.139, 8.991, 5.248], [9.404, 7.984, 12.189], [2.974, 0.295, 11.426], [4.729, 4.773, 10.339], [2.056, 1.378, 8.717], [10.524, 9.86, 13.748], [9.5, 8.232, 9.709], [8.148, 8.515, 14.235], [6.368, 6.83, 9.874], [3.505, 4.002, 14.631], [9.948, 4.829, 10.225], [1.579, 0.732, 12.102], [1.498, 8.148, 5.118], [10.365, 4.466, 8.706], [10.006, 3.449, 12.832], [6.758, 9.815, 5.487], [2.825, 8.132, 7.329], [5.69, 3.598, 9.608], [8.307, 6.558, 7.998], [2.994, 7.885, 5.721], [4.189, 7.846, 9.775], [2.778, 0.436, 9.811], [5.644, 1.914, 12.09], [8.932, 0.849, 6.538], [0.31, 6.108, 10.734], [9.318, 9.075, 5.22], [3.603, 5.219, 6.799], [0.397, 2.699, 6.79], [4.455, 2.186, 7.185], [5.073, 0.924, 6.348], [5.414, 3.171, 13.113], [8.434, 5.33, 10.319], [5.297, 2.321, 8.584], [10.45, 8.149, 7.328], [1.056, 3.74, 7.899], [3.187, 6.467, 11.433], [9.045, 8.014, 8.157], [8.076, 9.159, 7.579], [2.58, 5.294, 23.816], [9.793, 1.415, 19.272], [9.576, 5.294, 23.813], [9.645, 8.133, 18.522], [6.169, 8.292, 16.367], [4.338, 5.628, 19.733], [8.225, 0.317, 15.79], [7.874, 0.444, 19.658], [9.569, 2.484, 23.872], [2.575, 0.043, 23.822], [0.827, 1.335, 23.45], [0.831, 0.082, 21.867], [9.492, 3.204, 18.192], [9.583, 9.173, 22.353], [9.581, 0.045, 23.824], [0.826, 2.808, 22.064], [4.328, 6.584, 23.448], [1.674, 5.633, 15.553], [9.61, 6.696, 20.052], [6.078, 7.734, 23.876], [7.864, 5.636, 19.736], [6.074, 0.043, 23.809], [2.509, 8.097, 18.356], [7.836, 0.076, 21.866], [2.579, 3.921, 22.345], [9.335, 8.2, 16.56], [2.589, 6.709, 19.886], [2.595, 9.389, 20.198], [2.81, 3.024, 18.576], [5.994, 9.449, 20.133], [9.574, 3.919, 22.347], [7.814, 5.33, 21.866], [0.83, 5.539, 19.757], [4.293, 0.222, 19.748], [0.931, 4.013, 18.403], [6.071, 3.923, 22.349], [2.58, 2.486, 23.873], [7.8, 7.156, 18.369], [2.578, 7.736, 23.874], [4.16, 9.517, 18.132], [0.769, 6.905, 18.2], [4.496, 1.697, 18.313], [7.833, 8.054, 22.064], [10.025, 3.425, 16.209], [6.073, 5.292, 23.827], [9.522, 9.506, 20.186], [4.316, 0.074, 21.861], [6.02, 6.697, 19.974], [6.079, 9.165, 22.345], [6.071, 2.484, 23.873], [0.878, 9.483, 18.24], [4.329, 8.05, 22.056], [7.688, 9.665, 18.175], [4.323, 1.334, 23.442], [1.422, 3.574, 15.402], [4.325, 2.798, 22.048], [2.656, 4.23, 20.259], [7.827, 6.583, 23.45], [0.831, 8.054, 22.054], [0.833, 5.331, 21.861], [7.821, 2.804, 22.054], [0.816, 0.181, 19.798], [0.831, 6.587, 23.444], [2.58, 9.172, 22.347], [4.332, 5.327, 21.864], [6.019, 8.176, 18.455], [9.517, 4.147, 20.148], [2.366, 2.488, 16.763], [7.824, 1.337, 23.444], [9.583, 7.734, 23.876], [6.193, 4.129, 20.168], [6.072, 1.459, 20.153], [1.524, 1.454, 14.626], [4.483, 4.179, 18.303], [7.684, 2.105, 14.527], [2.353, 8.082, 16.175], [8.465, 5.558, 15.588], [5.444, 7.004, 12.19], [8.124, 4.625, 17.975], [4.559, 6.493, 15.57], [4.317, 6.94, 18.046], [4.077, 1.453, 11.767], [5.979, 2.78, 18.852], [6.543, 0.728, 12.618], [7.594, 2.085, 18.293], [3.565, 0.511, 16.068], [6.881, 8.812, 12.039], [2.416, 1.408, 19.704], [3.03, 4.099, 12.162], [7.867, 9.189, 16.126]]}, "run_times": ["melt and quench of 2 cells with the learned potential PET-MAD, 64 runs (162 atoms): 2,042 to 5,028 s each on 4 vCPUs (AMD EPYC, Intel Xeon).", "r²SCAN relaxation, 128 runs (162 atoms): 118 to 1,230 s each on 16 vCPUs (AMD EPYC, Intel Xeon).", "HSE06 single point, 4 runs (162 atoms): 370 to 527 s each on 16 vCPUs (AMD EPYC)."]}